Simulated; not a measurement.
{"formula": "RbPdI2Br6", "space_group": "P1", "property": "effective masses", "method": {"name": "r²SCAN+rVV10 without spin–orbit coupling or phonons, as the bare bands' conductivity masses, averaged over each edge's carriers at 300 K", "program": "The DFT code and BoltzTraP2 26.3.1", "known_error": "We have no test on magnets, whose masses depend strongly on the functional."}, "notes": ["A carrier's mass is the harmonic mean over directions.", "The distance to the next band is the least at one k-point, among the states within 0.1 eV of the edge.", "Spin–orbit coupling on its heavy atoms can change the masses markedly.", "The moments are held in their order, which a real crystal may have lost at 300 K. Another order, even of nearly the same energy, can halve or double a heavy mass.", "The remaining notes are on the crystal's structure and ground state.", "Without a U, the gap in r²SCAN+rVV10 of a compound with moments on an open d shell can be several times too narrow.", "r²SCAN+rVV10 can choose the wrong magnetic order, or give one to a crystal that really has none."], "caution": "Some of these results are doubtful; see the notes after them.", "values": {"electron_mass_mₑ": 1.5, "electron_masses_by_direction_mₑ": {"at 20° from the normal to the ab plane": 0.65, "at 18° from b": 2.8, "at 18° from the normal to the bc plane": 15}, "electron_density_of_states_mass_mₑ": 2.7, "effective_density_of_conduction_states_at_300_K_per_cm3": 1.1e+20, "distance_to_the_next_conduction_band_of_its_spin_eV": 0.25, "hole_mass_mₑ": 2.8, "hole_masses_by_direction_mₑ": {"at 14° from [111]": 1.9, "at 12° from [1−11]": 2.0, "at 33° from [10−1]": 25}, "hole_density_of_states_mass_mₑ": 4.1, "effective_density_of_valence_states_at_300_K_per_cm3": 2.1e+20, "distance_to_the_next_valence_band_of_its_spin_eV": 0.33}, "structure": {"cell": {"a": 7.144, "b": 8.412, "c": 8.588, "alpha": 91.64, "beta": 112.58, "gamma": 125.72}, "sites": [["Rb", "1a", 0, 0, 0], ["Pd", "1a", 0.0941, 0.6131, 0.6901], ["I", "1a", 0.7469, 0.8568, 0.3278], ["I", "1a", 0.7768, 0.4379, 0.0737], ["Br", "1a", 0.117, 0.9192, 0.6452], ["Br", "1a", 0.1241, 0.3463, 0.7667], ["Br", "1a", 0.4289, 0.7438, 0.5977], ["Br", "1a", 0.4362, 0.8688, 0.0327], ["Br", "1a", 0.7085, 0.3466, 0.3551], ["Br", "1a", 0.7153, 0.4766, 0.7464]], "relaxed_in": "r²SCAN+rVV10", "starting_structure": "a calculated one from the Alexandria database"}, "ground_state": {"method": "r²SCAN+rVV10", "program": "dft", "energy_above_hull_meV_per_atom": 103, "magnetic_order": "antiferromagnetic", "kind_of_order_is_decided_in_this_method": false}, "notes_on_the_results": {"notes": ["The gap of these bands, 0.36 eV, is well under HSE06's, 1.07, so their edges may be other states than the real ones, or have other shapes.", "The magnetic cell is twice as large as the crystal's primitive cell. That folds the bands, so the next band can be the same one, brought from another wavevector.", "The remaining notes are on the crystal's structure and ground state.", "The crystal's relaxation moved far from the starting structure."]}, "run_times": {"this_property": ["r²SCAN+rVV10 single point with band energies, 6 runs (20 atoms, 72 k-points, spin-polarised): from 24 s (bands at 1 k-point) to 5.0 min (bands at 50 k-points) on 16 vCPUs, summing to 16 min.", "BoltzTraP2, band interpolation and Boltzmann transport (20 atoms, 10 bands, 578 irreducible k-points): 5 s on 4 vCPUs (AMD EPYC).", "Together these used 4.3 vCPU-hours."]}}